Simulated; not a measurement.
{"formula": "Sr3Pd2Ga", "space_group": "Pnma", "property": "relaxed structure and formation energy", "method": {"name": "r²SCAN", "program": "dft", "known_error": "On alloys and other crystals with few anions or none in our tests, it missed measured formation enthalpies by 0.05 eV per atom and volumes by 1.5% on average. Its competing phases and elements may have used any of our builds. Put on one zero, their energies agreed within 0.13 meV per atom in nine of ten, but about one magnetic run in fifty ended in another state."}, "notes": ["A learned potential took the relaxation's first steps, and DFT finished it. No distortion of lower symmetry was looked for, except any that an order of spins or orbitals brings, so the crystal may be unstable against one.", "The hull is built from a list of measured and predicted phases of these elements, in the same method. Most of those were relaxed by a learned potential and then loosely by DFT, which in a few left the potential's cell as it was.", "In our tests the cohesive energies of 22 transition metals missed by 0.4 eV per atom on average, and a compound carries its elements' errors in proportion.", "The states at the Fermi level are averaged over about 0.1 eV.", "A label such as Sr1 counts that element's sites, in the structure's order.", "The formation energy is relative to fcc Sr (ferromagnetic in r²SCAN, unlike the real metal; the moments lower that metal by about 8 meV per Sr atom), fcc Pd (ferromagnetic in r²SCAN, unlike the real metal; the moments lower that metal by about 10 meV per Pd atom) and α-Ga.", "Our list of phases has no other structure of this formula, so none was compared."], "structure": {"cell": {"a": 12.344, "b": 4.396, "c": 13.027}, "sites": [["Sr", "4c", 0.0657, 0.25, 0.1161], ["Sr", "4c", 0.1926, 0.25, 0.8038], ["Sr", "4c", 0.3771, 0.25, 0.0517], ["Pd", "4c", 0.2973, 0.25, 0.4723], ["Pd", "4c", 0.4599, 0.25, 0.8167], ["Ga", "4c", 0.1263, 0.25, 0.3587]], "relaxed_in": "r²SCAN", "before_relaxation": {"source": "a calculated one from the Alexandria database", "space_group": "Pnma", "cell": {"a": 12.529, "b": 4.368, "c": 13.103}, "sites": [["Sr", "4c", 0.066, 0.25, 0.117], ["Sr", "4c", 0.1919, 0.25, 0.8055], ["Sr", "4c", 0.3768, 0.25, 0.0539], ["Pd", "4c", 0.2989, 0.25, 0.4749], ["Pd", "4c", 0.4622, 0.25, 0.8156], ["Ga", "4c", 0.1277, 0.25, 0.3617]]}}, "values": {"formation_energy_eV_per_atom": -0.574, "energy_above_hull_meV_per_atom": 32, "cohesive_energy_eV_per_atom": 3.31, "band_gap_eV": 0.0, "states_at_fermi_level_per_eV_per_atom": 0.63, "unenhanced_sommerfeld_coefficient_mJ_per_K2_per_mol_of_atoms": 1.49, "density_g_per_cm3": 5.13, "volume_Å3_per_atom": 29.45, "magnetic_order": "none", "dimensions_of_bonding": 3, "is_polar": false, "nearest_neighbours_Å": {"Pd–Ga": 2.5, "Sr–Pd": 3.11, "Sr–Ga": 3.22}, "neighbours": {"Sr1": "1 Ga at 3.25 Å, 5 Pd (2 at 3.35, 2 at 3.43 and 1 at 3.51 Å) and 5 Sr (1 at 3.94, 2 at 4.01 and 2 at 4.08 Å)", "Sr2": "4 Pd (2 at 3.11, 1 at 3.27 and 1 at 3.30 Å), 2 Ga at 3.22 Å and 5 Sr (1 at 3.95, 2 at 4.01 and 2 at 4.04 Å)", "Sr3": "5 Pd (1 at 3.23, 2 at 3.25 and 2 at 3.44 Å), 3 Ga (1 at 3.29 and 2 at 3.34 Å) and 6 Sr at 3.94 to 4.04 Å", "Pd1": "1 Ga at 2.58 Å and 7 Sr at 3.11 to 3.51 Å", "Pd2": "2 Ga at 2.50 Å (123° apart) and 7 Sr at 3.23 to 3.44 Å", "Ga": "3 Pd (2 at 2.50 and 1 at 2.58 Å) and 6 Sr at 3.22 to 3.34 Å"}, "lowest_mixture_of_other_formulas": [{"formula": "Sr2Pd2Ga", "space_group": "C2/c", "share_of_atoms": 0.556, "formation_energy_eV_per_atom": -0.71, "structure_is_by_analogy": true}, {"formula": "Sr5Pd2Ga", "space_group": "I4/mcm", "share_of_atoms": 0.444, "formation_energy_eV_per_atom": -0.476, "structure_is_by_analogy": true}], "energy_above_that_mixture_meV_per_atom": 32}, "notes_on_the_results": {"notes": ["The relaxed crystal is itself among the listed phases, one from Alexandria.", "No lower state came from starting with parallel spins."]}, "run_times": {"relaxation_and_ground_state": ["The learned potential PET-MAD, first guess at the structure, which DFT may not use (24 atoms): 19 s on 4 vCPUs (AMD EPYC).", "r²SCAN single point (24 atoms, 12 k-points, spin-polarised): 1.9 min on 4 vCPUs (Intel Xeon).", "r²SCAN single point, 4 runs (24 atoms): from 13 s to 39 s (both of those: 60 k-points, spin-polarised, light settings) on 16 vCPUs, summing to 1.8 min.", "r²SCAN relaxation (24 atoms, 81 k-points, 5 steps): 36 s on 16 vCPUs (Intel Xeon).", "r²SCAN single point with band energies (24 atoms, 84 k-points, bands at 92 k-points): 29 s on 16 vCPUs (AMD EPYC).", "Together these used 55 vCPU-minutes."]}}